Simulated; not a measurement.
{"formula": "MoCrP", "space_group": "Pnma", "property": "altermagnetism and spin splitting", "method": {"name": "r²SCAN", "program": "dft", "known_error": "Its classing of a given order agreed with a second analysis for all 137 antiferromagnets in our tests, so it is as sure as the calculated order and structure."}, "notes": ["In the calculated order, spins are opposed in all of the Cr–Cr pairs at 2.56 Å and in none at 3.45 Å. The real crystal's pattern can be another.", "The remaining notes are on the crystal's structure and ground state.", "r²SCAN puts the magnetic metals Cr, Fe and Co too low in energy beside many of their compounds, so one that has been made can seem unstable, most of all where that element is among its competing phases.", "r²SCAN can give a metal moments that are too large, or that the real one lacks, and can choose the wrong order."], "structure": {"cell": {"a": 6.208, "b": 3.452, "c": 7.257}, "sites": [["Mo", "4c", 0.0325, 0.25, 0.1665], ["Cr", "4c", 0.137, 0.25, 0.5562], ["P", "4c", 0.2589, 0.25, 0.865]], "relaxed_in": "r²SCAN", "starting_structure": "a calculated one from the Alexandria database"}, "values": {"is_altermagnet": false, "largest_spin_moment_within_a_sphere_μB": 1.93, "best_other_order_less_best_altermagnet_meV_per_magnetic_atom": -38}, "ground_state": {"method": "r²SCAN", "program": "dft", "energy_above_hull_meV_per_atom": 52, "magnetic_order": "antiferromagnetic"}, "notes_on_the_results": {"notes": ["It isn't an altermagnet, since an inversion takes one spin's atoms to the other's, which makes the two spins' bands the same at every k-point. Of the orders that were searched, the best altermagnet lies 38 meV per Cr higher. That compares the best order of each sort on the structure and k-points of the search's rougher runs, and so leaves out what each gains by relaxing.", "The remaining notes are on the crystal's structure and ground state.", "Against the structure on which the magnetic orders were first compared, the lowest one's relaxation shifts atoms by up to 0.06 Å."]}}